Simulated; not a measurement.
{"formula": "Rb3KNp2Te6", "space_group": "C2/m", "property": "Bader charges", "method": {"name": "r²SCAN+rVV10, with Bader's analysis of the density", "program": "our DFT code", "known_error": "In our tests on over 100 crystals, our DFT code's and VASP's mean charges of an element differed by 0.01 e in the median, and by about 0.3 e at most, in perchlorates, where our DFT code's match a calculation with all the electrons."}, "notes": ["Sites are numbered by element in the order of the structure's list, and are given only where an element's atoms differ by 0.05 e or more.", "A Bader charge is not an oxidation state: in a salt it's usually smaller, and in an alloy it also counts how the atoms share the space.", "Our own script averages the atoms' charges, and gives any maximum of the density on a bond between two like atoms of a non-metal or metalloid to those atoms.", "The values leave out spin–orbit coupling.", "The remaining notes are on the crystal's structure and ground state.", "A partly filled 5f shell has several states in r²SCAN, and a calculation can end in one that is up to 0.1 eV per atom above the lowest, with another gap and another ranking of the magnetic orders.", "The ground state's moments on neptunium are the spins alone, without the orbital moments that spin–orbit coupling brings. The real moments on neptunium, and their order, may be quite different, or they may vanish.", "With moments on an open 5f shell, the gap in r²SCAN+rVV10 was typically one to two thirds of HSE06's in our tests, both without spin–orbit coupling, which may narrow them.", "With spin–orbit coupling a gap in r²SCAN+rVV10 is usually too narrow, so it needn't be nearer the real one than the gap without.", "r²SCAN+rVV10 can choose the wrong magnetic order, or give one to a crystal that really has none."], "caution": "The crystal's structure or ground state is in some doubt; see the notes after the results.", "values": {"mean_charges_e": {"Rb": 0.78, "K": 0.78, "Np": 1.73, "Te": -1.1}, "charges_of_unlike_sites_e": {"Te1": -1.13, "Te2": -1.06, "Te3": -1.1}, "mean_basin_volumes_Å3": {"Rb": 30.8, "K": 21.8, "Np": 23.0, "Te": 52.4}}, "structure": {"cell": {"a": 21.335, "b": 4.616, "c": 10.088, "beta": 106.91}, "sites": [["Rb", "2a", 0, 0, 0], ["Rb", "4i", 0.3461, 0, 0.6654], ["K", "2c", 0, 0, 0.5], ["Np", "4i", 0.3314, 0, 0.1668], ["Te", "4i", 0.1731, 0, 0.633], ["Te", "4i", 0.1785, 0, 0.0531], ["Te", "4i", 0.4741, 0, 0.2403]], "relaxed_in": "r²SCAN+rVV10", "starting_structure": "a calculated one from the Alexandria database"}, "ground_state": {"method": "r²SCAN+rVV10", "program": "our DFT code", "energy_above_hull_meV_per_atom": 58, "magnetic_order": "antiferromagnetic"}, "notes_on_the_results": {"notes": ["The remaining notes are on the crystal's structure and ground state.", "Against the structure on which the magnetic orders were first compared, the lowest one's relaxation strains the crystal by up to 1.4%.", "The ground state's band edges weren't searched for again with spin–orbit coupling, so its gap with that may be too wide."]}, "run_times": {"this_property": ["Our DFT code, r²SCAN+rVV10 single point with Bader charges (24 atoms, 96 k-points, spin-polarised): 13 min on 16 vCPUs (Intel Xeon)."]}}